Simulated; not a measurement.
{"formula": "NaSi", "space_group": "C2/c", "property": "electronic permittivity and Born charges", "method": {"name": "HSE06 perturbation theory, with the ions held, on the structure from r²SCAN", "program": "dft", "known_error": "In our tests of HSE06 on 19 crystals without moments, the electronic permittivity was typically 2% from the measured one, and at worst 35% too low."}, "notes": ["The indices and the reflectance, at normal incidence, hold well below the gap and above the vibrations, and the polarisability is by Clausius and Mossotti's relation. A single permittivity is a mean over directions, and the single index and the reflectance follow from the mean electronic permittivity. The principal indices are listed lowest first, and the birefringence is their spread.", "Tensors have x along a and y in the plane of a and b, and a Born tensor is that of the atom at its site's listed position, with a row for each direction of the field. An element's sites are numbered in the structure's order.", "The structure's stability wasn't tested in HSE06.", "The remaining notes are on the crystal's structure and ground state.", "The gap in r²SCAN is typically 20 to 30% too narrow, by our tests."], "caution": "Some of these results are doubtful; see the notes after them.", "values": {"electronic_permittivity": 7.74, "refractive_index": 2.78, "principal_refractive_indices": [2.752, 2.755, 2.839], "birefringence": 0.087, "reflectance_below_the_gap": 0.222, "electronic_polarisability_Å3_per_formula_unit": 7.82, "electronic_permittivity_tensor": [[7.8, 0, -0.24], [0, 7.59, 0], [-0.24, 0, 7.83]], "born_charges_e": [{"site": "Na1", "mean": 1.18, "tensor": [[1.37, 0.3, -0.05], [0.4, 1.06, -0.01], [-0.16, 0.04, 1.13]]}, {"site": "Na2", "mean": 1.25, "tensor": [[1.03, 0.2, 0.05], [0.23, 1.44, -0.17], [0.13, 0.01, 1.29]]}, {"site": "Si1", "mean": -1.23, "tensor": [[-1.39, -0.58, 0.44], [-0.49, -1.23, 0.27], [0.47, 0.38, -1.06]]}, {"site": "Si2", "mean": -1.21, "tensor": [[-1.01, 0.39, -0.44], [0.39, -1.26, 0.57], [-0.44, 0.67, -1.36]]}]}, "structure": {"cell": {"a": 12.094, "b": 6.429, "c": 11.061, "beta": 118.25}, "sites": [["Na", "8f", 0.1455, 0.1643, 0.1439], ["Na", "8f", 0.1348, 0.4093, 0.4563], ["Si", "8f", 0.0644, 0.3027, 0.6912], ["Si", "8f", 0.0951, 0.0444, 0.8583]], "relaxed_in": "r²SCAN", "starting_structure": "a calculated one from the Materials Project"}, "ground_state": {"method": "r²SCAN", "program": "dft", "energy_above_hull_meV_per_atom": 0, "magnetic_order": "none"}, "notes_on_the_results": {"notes": ["Those differ slightly, which adds to the error of any difference between the runs, and can by itself fail a check.", "The field's first k-mesh was too coarse, so HSE06's response is from a finer one.", "Where the gap without exact exchange is narrow or closed, as it is here, HSE06's electronic permittivity can be far off.", "The remaining notes are on the crystal's structure and ground state.", "The crystal's relaxation moved far from the starting structure."]}, "run_times": {"this_property": ["HSE06 single point (16 atoms, 12 k-points): 14 s on 16 vCPUs (Intel Xeon).", "HSE06 DFPT permittivity and Born charges with their ground state (16 atoms, 12 k-points): 11 min on 16 vCPUs (Intel Xeon).", "r²SCAN DFPT permittivity and Born charges with their ground state (16 atoms, 12 k-points): 45 s on 16 vCPUs (Intel Xeon).", "r²SCAN DFPT permittivity and Born charges with their ground state (16 atoms, 48 k-points, further k-points of its own for the field's response): 33 s on 16 vCPUs (AMD EPYC).", "HSE06 DFPT permittivity and Born charges with their ground state (16 atoms, 60 k-points, further k-points of its own for the field's response): 2.9 min on 32 vCPUs (Intel Xeon).", "Together these used 4.9 vCPU-hours."]}}